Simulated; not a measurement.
{"formula": "Sc2Zr", "space_group": "C2/m", "property": "orbital make-up of the electronic states", "method": {"name": "r²SCAN, with Löwdin's projections of the states", "program": "our DFT code", "known_error": "In our tests on 61 crystals, our DFT code and VASP agreed within 0.05 eV on a centre and 1 point on a share nine times in ten, but another choice of orbitals often changes a share by 10 to 60% of itself, and typically moves a centre by 0.1 eV, or by 0.3 for an early metal's d and 0.7 for a metal's p."}, "notes": ["Our DFT code projects the states on free atoms' orbitals, made orthogonal by Löwdin's method, and our own script averages over energy, so counts and shares are approximate.", "A shell's centre is the mean energy of the middle 80% of its filled states, over all its element's atoms, and its marks are the means around their 10% and 90% points. Its count includes its share of the bonds, so a formally empty shell has one too.", "Energies are from the Fermi level, and states are counted down to −17 eV. A shell may have gaps between its marks, so its centre is a mean and needn't be a level. Weight in a distant band can pull a mark far out, and the centre too.", "Densities of states are of both spins, and are converged to about 5%, except beside narrow peaks and in dips. Those at the Fermi level are averaged over about 0.1 eV, so beside a steep edge they take in its tail.", "The rest of the states lies in shells that aren't named, such as most elements' outer s, or in no orbital, as between the atoms. Most metals' empty p shells aren't projected on, so their neighbours' counts and shares take in part of that weight.", "The d shell of Sc is wide enough to take in part of the neighbours' states, so its weight in the filled states and at the Fermi level can be too high."], "caution": "The crystal's structure or ground state is in some doubt; see the notes after the results.", "values": {"filled_shells": {"Sc 3d": {"electrons_per_atom": 1.8, "centre_eV": -0.94, "lower_mark_eV": -2.1, "upper_mark_eV": -0.2}, "Zr 4d": {"electrons_per_atom": 3.2, "centre_eV": -1.17, "lower_mark_eV": -2.2, "upper_mark_eV": -0.3}}, "states_at_the_fermi_level_per_eV_per_atom": 0.96, "mean_states_per_eV_per_atom_in_ranges_from_the_fermi_level": {"−1.5 to 0 eV": 1.26, "−0.3 to 0 eV": 1.23, "0 to 0.3 eV": 1.01, "0 to 1.5 eV": 1.5}, "shares_at_the_fermi_level_percent": {"Sc 3d": 59, "Zr 4d": 28, "the rest": 13}, "states_at_the_fermi_level_per_eV_per_atom_of_its_element": {"Sc 3d": 0.85, "Zr 4d": 0.8}}, "structure": {"cell": {"a": 11.871, "b": 3.283, "c": 7.671, "beta": 102.93}, "sites": [["Sc", "4i", 0.0319, 0, 0.3069], ["Sc", "4i", 0.3582, 0, 0.9758], ["Zr", "4i", 0.3049, 0, 0.3688]], "relaxed_in": "r²SCAN", "starting_structure": "a calculated one from the Alexandria database"}, "ground_state": {"method": "r²SCAN", "program": "our DFT code", "energy_above_hull_meV_per_atom": 17, "magnetic_order": "ferromagnetic", "kind_of_order_is_decided_in_this_method": false}, "notes_on_the_results": {"notes": ["Within 1.5 eV of the Fermi level the density of states, per eV and atom and averaged over about 0.1 eV, is highest (2.28) at +1.25 eV. Within 1.5 eV of the Fermi level it is lowest (0.95) at +0.05 eV.", "The remaining notes are on the crystal's structure and ground state.", "Another structure of this formula, one from the Materials Project in space group C2/m too but with its atoms arranged differently, lies 12 meV per atom below the crystal.", "The magnetic order is undecided, since the lowest states are too close to rank with confidence. DFT often gives a metal weak moments that the real one lacks, so this one's may not be real."]}, "run_times": {"this_property": ["Our DFT code, r²SCAN single point with density of states (6 atoms, 605 k-points, 3,969-point k-mesh for the density of states, spin-polarised): 2.1 min on 16 vCPUs (Intel Xeon)."]}}